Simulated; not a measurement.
{"reaction": "[RuF₃(OH)(H₂O)₂] + HF ⇌ [RuF₄(H₂O)₂] + H₂O", "what": "Exchange of hydroxide, oxide or water for HF, to give Ru(IV) with 4 × fluoride, at a net charge of 0", "ligand": {"name": "fluoride", "as_a_neutral_molecule": "HF", "SMILES_without_its_movable_protons,_and_with_its_donors_numbered": "[F-:1]"}, "about": "An equilibrium in water at 25 °C and infinite dilution, of the sort that decides what wet etches, cleans and polishes dissolve and keep in solution. A complex here has one central atom, and is given in its lowest form found, with whatever number of bound waters that has. Ions and ligands are crossed to fill series, so many of these species would really precipitate, polymerise or react further, or form too slowly to be seen, and none of that is considered.", "series": ["Exchange of hydroxide, oxide or water for HF, to give M(IV) with 4 × fluoride, at a net charge of 0", "Exchange of hydroxide, oxide or water for L, with a charge of 0, to give Ru(IV) with 4 × L, at a net charge of 0", "Exchange of hydroxide, oxide or water for HF, to give Ru(IV) with n × fluoride, at a net charge of 0", "Exchange of hydroxide, oxide or water for HF, to give Ru(IV) with 4 × fluoride, at a net charge of q"], "method": {"solvent": "There are two models of the water, both inside a continuum. The fuller one gives each solute 12 explicit outer waters, beyond any that are bound to its centre. The other has no outer waters. The continuum has no hydrogen bonds, and hydrates small or highly charged ions too weakly, so without outer waters a reaction that neutralises charge is often too favourable by many powers of ten.", "structures": "The learned potential OrbMol-v2, with a cheap continuum and corrections from DFT, searched the number of bound waters, the donors, the protons' places, the shape and the conformation. The lowest forms were then relaxed in B3LYP-D4 by PySCF, in C-PCM water with SMD's radii, with def2-SVP on H to F, def2-TZVP on heavier atoms (less the main groups' f functions), and diffuse functions on N, chalcogens and halogens. They were ranked by their free energy in ωB97M-V, the main method, less 8 kJ/mol for each bound water, which is our estimate of its gain from outer waters. The lowest was given outer waters, as were any close second and any likely form with one or two more bound waters, which may last only among outer ones. The lowest of those was then taken, by that method and the potential's vibrations, or by DFT's own where those were in doubt. It's used in every method. The model with no outer waters uses the form from which that cluster was begun, which needn't be its own lowest. Except under its clusters, a species is described below as it is with no outer waters.", "outer_waters": "The learned potential searched about 250 arrangements of the outer waters on that form, and B3LYP-D4 relaxed the whole of the likeliest cluster in which the solute keeps its protons and ligands. Its vibrations are from one-sided differences of DFT's forces, less the potential's estimate of their anharmonic error. A solute X has the chemical potential of X(H₂O)₁₂, less that of (H₂O)₁₂ at a twelfth of the liquid's concentration. One minimum so stands for the liquid's many arrangements. Bound waters may come off as it relaxes, which leaves more than 12 outer ones, and those further ones are subtracted at water's own chemical potential. The solute's conformation isn't searched again among the waters, so it may keep an inner hydrogen bond that they would really open. A free ligand, or an ion with only water's ligands, usually has the mean of two or three independent searches. Any CCSD(T) value with outer waters is ωB97M-V's, plus what CCSD(T) changes in the reaction without them, in which each proton is for this counted as H₃O⁺ less H₂O. There is none if a species has another form among the waters.", "free_energies": "All methods share the terms for nuclear motion: a rigid rotor with B3LYP-D4's unscaled harmonic vibrations, from differences of its forces, with Grimme's free-rotor entropy for modes under about 100 cm⁻¹. Small imaginary wavenumbers, which waters' nearly free turns often give, count as real. The terms include the spin's multiplicity and the symmetry number, which for a complex and its clusters is that of its donors on the nearest ideal polyhedron, halved if it's chiral and its ligand isn't. A linear complex has the whole molecule's, if that is larger. Other forms, conformers and orbital degeneracy aren't counted. Solutes are at 1 mol/L, and water is the pure liquid.", "energies": "Final energies are single points by PySCF, in the def2-TZVPD basis with density fitting, in SMD's continuum of water at 25 °C, with SMD18's radii for Br and I and at least 2 Å for each metal. Elements past Kr have def2's scalar-relativistic core potentials, and there is no other relativity, no spin–orbit coupling and no counterpoise correction. The second continuum is C-PCM, with 1.2 times the van der Waals radii (1.32 Å for H, and at least 2.4 Å for metals) and no surface tensions. The values in a vacuum are on the same structures. There most ions with two or more negative charges don't bind their last electrons, which only the basis holds in. Open shells are unrestricted. Several fillings of the centre's open shell were tried where its levels lie close.", "water": "With outer waters, a water molecule's chemical potential is the step from (H₂O)₁₂ to (H₂O)₁₃, by the means of about 16 searches of each. Without them, it's that of one molecule in the continuum, at 55.34 mol/L.", "properties": "Charges, spins and Wiberg's bond orders are of ωB97M-V's orbitals in SMD, in intrinsic atomic orbitals that are built on the free atoms' Hartree–Fock orbitals. The frontier levels are that calculation's too, where the lowest empty one is often a diffuse state, and the dipole is about the centre of mass.", "tests": "Of 464 species that were searched again with twice the starts, 13 came out over 14 kJ/mol lower with outer waters, which is 2.5 powers of ten in a constant, and 13 as much higher. The largest fall was 25 kJ/mol. Of 925 searches of outer waters on ions that had several, 1 ended over 25 kJ/mol above their middle one, or the lower of two. Such a stray is left out, but wouldn't be noticed in a complex with a ligand, which nearly always has only one. In 189 reactions with no outer waters, ωB97M-V/def2-QZVPPD was 2.9 kJ/mol from the main method on average (4.2% of their free energies' mean size). In 189 reactions with no outer waters, ωB97M-V by Psi4 was 0.9 kJ/mol from the main method on average (1.3% of their free energies' mean size).", "runs": "The runs below include those on rival forms, whose warnings needn't apply to the forms that are used."}, "results": [{"model": "with 12 outer waters", "equation": "[RuF₃(OH)(H₂O)₂] + HF ⇌ [RuF₄(H₂O)₂] + H₂O", "known_error": "We found too few measured constants of this sort to check it. As a rough guide, this is the check of our binding constants. Against 553 binding constants that were measured, or follow from measured constants, ωB97M-V's values with 12 outer waters were 2.5 powers of ten off on average (50% of their mean size), with a mean error of +1.8.", "scatter": "Independent searches of one solute's outer waters scatter by about 6 kJ/mol, which here is a standard deviation of about 1.5 in the value.", "log₁₀ K of exchange": {"ωB97M-V": -0.8, "PBE0-D3(BJ)": -1.5, "r²SCAN-D4": -2.0}, "agreement": "The 3 methods agree in sign, and span 1.2. They share the structures and the model of the water, whose errors aren't in that spread."}, {"model": "with no outer waters", "equation": "[RuF₃(OH)(H₂O)₂] + HF ⇌ [RuF₄(H₂O)₂] + H₂O", "known_error": "We found too few measured constants of this sort to check it. As a rough guide, this is the check of our binding constants. Against 553 binding constants that were measured, or follow from measured constants, ωB97M-V's values with no outer waters were 9.3 powers of ten off on average (185% of their mean size), with a mean error of +9.3.", "log₁₀ K of exchange": {"ωB97M-V": 1.2, "PBE0-D3(BJ)": 0.8, "r²SCAN-D4": 1.3, "LC-ωPBE-D3(BJ)": 1.8}, "agreement": "The 4 methods agree in sign, and span 1.0, or 83% of ωB97M-V's value. They share the structures and the model of the water, whose errors aren't in that spread.", "in_another_continuum": {"ωB97M-V in C-PCM": 0.3}}], "free_energy's_parts_kJ_per_mol": {"ωB97M-V energy in a vacuum": 14.6, "ωB97M-V SMD solvation": -31.7, "B3LYP-D4 nuclear motion, with spin and symmetry": 10.0, "total with no outer waters": -7.1, "ωB97M-V change to the model with outer waters": 11.9, "total with 12 outer waters": 4.8}, "species": [{"species": "[RuF₃(OH)(H₂O)₂]", "spin": "triplet", "spins_tried": ["triplet", "singlet"], "ωB97M-V_⟨S²⟩": 2.008, "coordination_number": 6, "shape": "octahedral", "opposite_each_other": ["F and F", "F and H₂O", "H₂O and OH"], "bonds_to_the_centre": [{"donor": "F", "B3LYP-D4_lengths_Å": [1.898, 1.899, 1.927], "ωB97M-V_bond_orders": [0.57, 0.57, 0.52]}, {"donor": "OH", "B3LYP-D4_lengths_Å": [1.903], "ωB97M-V_bond_orders": [0.8]}, {"donor": "H₂O", "B3LYP-D4_lengths_Å": [2.074, 2.138], "ωB97M-V_bond_orders": [0.33, 0.26]}], "ωB97M-V_charges_e": {"Ru": 1.81, "F, on average": -0.6, "H₂O, on average": 0.2, "OH": -0.41}, "ωB97M-V_spin_on_the_centre": 1.64, "most_positive_proton": {"on": "O", "ωB97M-V_charge_e": 0.454, "B3LYP-D4_bond_length_Å": 0.974}, "ωB97M-V_levels_eV": {"highest filled": -10.278, "lowest empty": -1.408}, "ωB97M-V_dipole_D": 9.96, "ωB97M-V_SMD_solvation_energy_kJ_per_mol": -162.2, "B3LYP-D4_zero_point_energy_kJ_per_mol": 186.6, "symmetry_number": 1, "searched": {"relaxations by the learned potential": 352, "constitutions ranked by DFT": 18, "forms that DFT began to relax": 20}, "other_forms": [{"form": "[RuF₃(OH)(H₂O)₂]", "spin": "singlet", "shape": "octahedral", "donors": {"F": 3, "H₂O": 2, "OH": 1}, "free_energy_above_it_with_no_outer_waters_kJ_per_mol": {"ωB97M-V": 68.2, "PBE0-D3(BJ)": 84.4, "r²SCAN-D4": 88.6, "LC-ωPBE-D3(BJ)": 85.8}}], "its_clusters_with_outer_waters": [{"hydrogen_bonds_given_to_the_outer_waters": 4, "hydrogen_bonds_taken_from_them": 5, "ωB97M-V_charge_on_them_e": 0.23, "B3LYP-D4_bonds_to_the_centre_Å": {"F": [1.892, 1.941, 1.958], "OH": [1.925], "H₂O": [2.027, 2.064]}, "ωB97M-V_chemical_potential_less_that_with_no_outer_waters_kJ_per_mol": -26.3}]}, {"species": "HF", "spin": "singlet", "most_positive_proton": {"on": "F", "ωB97M-V_charge_e": 0.511, "B3LYP-D4_bond_length_Å": 0.936}, "ωB97M-V_most_negative_donor's_charge_e": -0.51, "ωB97M-V_levels_eV": {"highest filled": -14.327, "lowest empty": 2.126}, "ωB97M-V_dipole_D": 2.17, "ωB97M-V_SMD_solvation_energy_kJ_per_mol": -17.9, "B3LYP-D4_zero_point_energy_kJ_per_mol": 23.4, "symmetry_number": 1, "searched": {"relaxations by the learned potential": 88, "constitutions ranked by DFT": 1, "forms that DFT began to relax": 1}, "its_clusters_with_outer_waters": [{"hydrogen_bonds_given_to_the_outer_waters": 1, "hydrogen_bonds_taken_from_them": 2, "ωB97M-V_charge_on_them_e": 0.17, "ωB97M-V_chemical_potential_less_that_with_no_outer_waters_kJ_per_mol": -12.1}, {"hydrogen_bonds_given_to_the_outer_waters": 1, "hydrogen_bonds_taken_from_them": 1, "ωB97M-V_charge_on_them_e": 0.16, "ωB97M-V_chemical_potential_less_that_with_no_outer_waters_kJ_per_mol": -9.1}, {"hydrogen_bonds_given_to_the_outer_waters": 1, "hydrogen_bonds_taken_from_them": 2, "ωB97M-V_charge_on_them_e": 0.17, "ωB97M-V_chemical_potential_less_that_with_no_outer_waters_kJ_per_mol": -8.6}]}, {"species": "[RuF₄(H₂O)₂]", "spin": "triplet", "spins_tried": ["triplet", "singlet"], "ωB97M-V_⟨S²⟩": 2.008, "coordination_number": 6, "shape": "octahedral", "opposite_each_other": ["F and F", "F and H₂O", "F and H₂O"], "bonds_to_the_centre": [{"donor": "F", "B3LYP-D4_lengths_Å": [1.881, 1.881, 1.918, 1.919], "ωB97M-V_bond_orders": [0.61, 0.61, 0.54, 0.54]}, {"donor": "H₂O", "B3LYP-D4_lengths_Å": [2.067, 2.069], "ωB97M-V_bond_orders": [0.34, 0.34]}], "ωB97M-V_charges_e": {"Ru": 1.89, "F, on average": -0.59, "H₂O, on average": 0.23}, "ωB97M-V_spin_on_the_centre": 1.67, "most_positive_proton": {"on": "O", "ωB97M-V_charge_e": 0.456, "B3LYP-D4_bond_length_Å": 0.975}, "ωB97M-V_levels_eV": {"highest filled": -10.482, "lowest empty": -1.726}, "ωB97M-V_dipole_D": 13.46, "ωB97M-V_SMD_solvation_energy_kJ_per_mol": -181.0, "B3LYP-D4_zero_point_energy_kJ_per_mol": 156.3, "symmetry_number": 2, "searched": {"relaxations by the learned potential": 352, "constitutions ranked by DFT": 16, "forms that DFT began to relax": 17}, "B3LYP-D4_harmonic_wavenumbers_cm⁻¹": "139 166 174 175 190 199 208 220 232 245 257 418 419 537 544 553 556 589 600 795 810 1586 1593 3694 3696 3769 3772", "B3LYP-D4_atoms_Å": "Ru 0.000 0.000 0.000; F 0.257 0.610 1.761; F -0.288 -0.524 -1.783; F -0.863 -1.588 0.645; F 1.697 -0.894 0.022; O -1.837 0.951 -0.046; O 0.952 1.709 -0.667; H -2.520 0.590 0.549; H -1.829 1.918 0.079; H 0.415 2.349 -1.170; H 1.780 1.574 -1.165", "its_clusters_with_outer_waters": [{"hydrogen_bonds_given_to_the_outer_waters": 4, "hydrogen_bonds_taken_from_them": 4, "ωB97M-V_charge_on_them_e": 0.33, "B3LYP-D4_bonds_to_the_centre_Å": {"F": [1.908, 1.923, 1.925, 1.957], "H₂O": [1.989, 2.01]}, "ωB97M-V_chemical_potential_less_that_with_no_outer_waters_kJ_per_mol": -33.3}], "the_first_cluster's_B3LYP-D4_atoms_Å": "Ru 0.000 0.000 0.000; F 1.563 0.318 1.074; F -1.563 -0.330 -1.043; F -0.567 -1.386 1.259; F 0.950 -1.327 -1.021; O -1.009 1.345 1.101; O 0.598 1.362 -1.321; H -0.938 1.278 2.106; H -0.997 2.335 0.854; H 0.030 2.154 -1.572; H 1.602 1.561 -1.491; O -3.153 1.872 -1.793; H -3.480 2.287 -0.959; H -2.695 1.057 -1.510; O 4.260 0.810 0.449; H 4.343 1.646 0.959; H 3.402 0.449 0.737; O 1.706 2.412 2.875; H 0.938 2.149 3.424; H 1.686 1.755 2.151; O -1.138 3.867 0.584; H -0.941 3.956 -0.374; H -0.433 4.349 1.090; O 2.943 4.418 -0.453; H 2.010 4.546 -0.222; H 3.365 4.107 0.382; O 3.022 1.984 -1.722; H 3.554 1.496 -1.045; H 3.012 2.911 -1.371; O 0.768 4.904 2.181; H 1.479 5.468 1.842; H 1.196 4.040 2.401; O -0.935 3.344 -2.073; H -1.810 2.864 -2.112; H -0.766 3.713 -2.952; O -0.683 1.251 3.708; H -1.434 1.501 4.268; H -0.472 0.302 3.920; O 4.127 3.287 1.807; H 4.824 3.714 2.329; H 3.399 3.097 2.434; O 0.051 -1.330 3.876; H -0.517 -1.951 4.356; H -0.156 -1.472 2.925; O -3.865 3.279 0.497; H -4.105 2.727 1.256; H -2.949 3.582 0.683"}], "run_times": ["a search by a learned potential (OrbMol-v2, with a cheap continuum), with single points and forces by B3LYP-D4 in C-PCM water in PySCF, 4 runs (12 to 15 atoms): 174 to 291 s each on 8 vCPUs (AMD EPYC).", "relaxation of the likeliest forms by B3LYP-D4 in C-PCM water, in PySCF, 4 runs (12 to 15 atoms): 364 to 715 s each on 8 vCPUs (AMD EPYC, Intel Xeon).", "a search by a learned potential (OrbMol-v2, with a cheap continuum), with single points by B3LYP-D4 in C-PCM water in PySCF, 2 runs (2 to 3 atoms): 18 to 21 s each on 8 vCPUs (AMD EPYC).", "relaxation of the likeliest forms by B3LYP-D4 in C-PCM water, in PySCF, 2 runs (2 to 3 atoms): 16 to 17 s each on 4 vCPUs (AMD EPYC).", "vibrations by B3LYP-D4 in C-PCM water, in PySCF, 3 runs (2 to 12 atoms): 5 to 281 s each on 4 vCPUs (AMD EPYC).", "def2-TZVPD single points in PySCF, in four functionals in SMD water, and in ωB97M-V also in C-PCM and a vacuum, 13 runs (2 to 15 atoms): 9 to 379 s each on 4 vCPUs (AMD EPYC, Intel Xeon).", "vibrations by B3LYP-D4 in C-PCM water, in PySCF, 2 runs (11 to 12 atoms): 109 to 125 s each on 16 vCPUs (AMD EPYC).", "a search of outer waters by a learned potential (OrbMol-v2, with a cheap continuum), 5 runs (38 to 48 atoms): 374 to 924 s each on 32 vCPUs (AMD EPYC, Intel Xeon).", "relaxation with outer waters by B3LYP-D4 in C-PCM water, in PySCF, 5 runs (38 to 48 atoms): 313 to 1,453 s each on 16 vCPUs (AMD EPYC, Intel Xeon).", "vibrations with outer waters by B3LYP-D4 in C-PCM water, in PySCF, 7 runs (38 to 48 atoms): 856 to 1,927 s each on 32 vCPUs (AMD EPYC, Intel Xeon).", "def2-TZVPD single points in PySCF, in three functionals in SMD water, 2 runs (47 to 48 atoms): 1,081 to 1,104 s each on 16 vCPUs (AMD EPYC).", "def2-TZVPD single points in PySCF, in three functionals in SMD water, 3 runs (38 atoms): 551 to 857 s each on 8 vCPUs (AMD EPYC, Intel Xeon)."]}